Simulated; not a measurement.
{"formula": "Ba3Co2Sn7", "space_group": "Cmmm", "property": "Bader charges", "method": {"name": "r²SCAN, with Bader's analysis of the density", "program": "our DFT code", "known_error": "In our tests on over 100 crystals, our DFT code's and VASP's mean charges of an element differed by 0.01 e in the median, and by about 0.3 e at most, in perchlorates, where our DFT code's match a calculation with all the electrons."}, "notes": ["Sites are numbered by element in the order of the structure's list, and are given only where an element's atoms differ by 0.05 e or more.", "A Bader charge is not an oxidation state: in a salt it's usually smaller, and in an alloy it also counts how the atoms share the space.", "Our own script averages the atoms' charges, and gives any maximum of the density on a bond between two like atoms of a non-metal or metalloid to those atoms.", "Electrons between the atoms, as in an electride, count as an atom's unless the density has a maximum there.", "The values leave out spin–orbit coupling.", "The remaining notes are on the crystal's structure and ground state.", "r²SCAN puts the magnetic metals Cr, Fe and Co too low in energy beside many of their compounds, so one that has been made can seem unstable, most of all where that element is among its competing phases. r²SCAN puts grey tin, the reference for Sn, about 0.1 eV per atom too far below white tin, the metal (against the real difference in Mehl et al., arXiv:2010.07168). So a metal's formation energy can be about 0.1 eV too high for each Sn atom, as our fit to measured intermetallics also finds, with a wide scatter. That changes its energy above the hull only where elemental Sn is a competing phase.", "r²SCAN can give a metal moments that are too large, or that the real one lacks, and can choose the wrong order."], "values": {"mean_charges_e": {"Ba": 1.17, "Co": -0.32, "Sn": -0.41}, "charges_of_unlike_sites_e": {"Ba1": 1.09, "Ba2": 1.22, "Sn1": -0.33, "Sn2": -0.71, "Sn3": -0.25, "Sn4": -0.31}, "mean_basin_volumes_Å3": {"Ba": 26.7, "Co": 18.0, "Sn": 31.3}}, "structure": {"cell": {"a": 4.761, "b": 28.662, "c": 4.918}, "sites": [["Ba", "2a", 0, 0, 0], ["Ba", "4j", 0, 0.3159, 0.5], ["Co", "4i", 0, 0.1279, 0], ["Sn", "2c", 0.5, 0, 0.5], ["Sn", "4i", 0, 0.2182, 0], ["Sn", "4i", 0, 0.4091, 0], ["Sn", "4j", 0, 0.0884, 0.5]], "relaxed_in": "r²SCAN", "starting_structure": "a calculated one from the Alexandria database"}, "ground_state": {"method": "r²SCAN", "program": "our DFT code", "energy_above_hull_meV_per_atom": 169, "magnetic_order": "antiferromagnetic"}, "run_times": {"this_property": ["Our DFT code, r²SCAN single point with Bader charges (24 atoms, 144 k-points, spin-polarised): 4.2 min on 16 vCPUs (Intel Xeon)."]}}